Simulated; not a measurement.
{"formula": "TiTaGaC", "space_group": "P6_3mc", "property": "surface energy and work function", "of": {"face": "(1 0 -1 1)", "terminations": ["half a plane of C, with Ga at 0.20 Å and Ti at 0.66 Å beneath it as cut", "half a plane of C, with Ga at 0.23 Å and Ta at 0.68 Å beneath it as cut"]}, "method": {"name": "r²SCAN on a slab", "program": "dft", "known_error": "In our r²SCAN tests, work functions were 0.2 eV too low on average and up to 0.7 (37 faces of 16 crystals), and five elements' mean surface energies within 21% of measurement; compounds' are untested."}, "notes": ["The surface stress is rough: in our test on one face of a metal, it went from 0.8 to 1.9 N/m with the mesh and the thickness.", "The cut leaves half of one plane on each side, and a face that ends in a whole plane can have very different values.", "The cut breaks 9.5 Ga–Ga (3.08 Å), 9.5 Ta–Ta (3.08 Å), 9.5 Ti–Ti (3.08 Å), 7.1 Ti–Ta (2.98 Å), 5.9 Ta–C (2.18 Å), 5.9 Ti–C (2.11 Å), 4.7 Ta–Ga (2.83 Å) and 4.7 Ti–Ga (2.79 Å) bonds per nm², for the two new faces together.", "The slab's two sides differ, so its energy and stress are their means, and any pair of numbers is in the order of the terminations.", "The slab is bare and stoichiometric. A learned potential (PET-OMat) chose its cut and starting positions, from which r²SCAN relaxed it, with its middle held. A reconstruction may have been missed, and no other thickness was tried.", "The values leave out spin–orbit coupling."], "values": {"mean_surface_energy_J_per_m2": 2.4, "work_function_eV": [4.3, 4.51], "mean_tensile_surface_stress_averaged_over_directions_N_per_m": 1.5, "outer_atoms_move_out_from_slab_middle_A": [{"C": -0.17}, {"C": -0.16}]}, "structure": {"cell": {"a": 3.077, "c": 13.481}, "sites": [["Ti", "2b", "1/3", "2/3", 0], ["Ta", "2b", "1/3", "2/3", 0.3222], ["Ga", "2b", "1/3", "2/3", 0.6591], ["C", "2a", 0, 0, 0.4156]], "relaxed_in": "r²SCAN", "starting_structure": "a calculated one from the Open Quantum Materials Database", "slab": {"atoms": 64, "thickness_A": 10.5, "surface_cell": {"a": 6.15, "b": 13.83, "gamma": 83.6}}}, "ground_state": {"method": "r²SCAN", "program": "dft", "energy_above_hull_meV_per_atom": 0, "magnetic_order": "none"}, "notes_on_the_results": {"notes": ["Another cut of this face gives 2.4 J/m², as the mean of its two sides."]}, "run_times": {"this_property": ["The learned potential PET-OMat, first guess at the structure, which DFT may not use (8 atoms): 8 s on 4 vCPUs (AMD EPYC).", "The learned potential PET-OMat, screening and relaxations of candidate slabs, 3 runs (at most 112 atoms): from 38 s (1 face) to 3.3 min (13 faces) on 16 vCPUs (Intel Xeon), summing to 4.8 min.", "r²SCAN relaxation in a fixed cell (8 atoms, 144 k-points, cell with vacuum, 4 steps): 20 s on 4 vCPUs (Intel Xeon).", "r²SCAN relaxation in a fixed cell, 3 runs (cell with vacuum, 6 steps): from 70 s (32 atoms, 36 k-points) to 4.6 min (64 atoms, 18 k-points) on 16 vCPUs (Intel Xeon), summing to 7.6 min.", "r²SCAN single point, 4 runs (8 atoms): from 21 s (324 k-points, cell with vacuum) to 3.0 min (1,800 k-points) on 4 vCPUs (Intel Xeon), summing to 5.9 min.", "r²SCAN single point, 4 runs: from 62 s (32 atoms, 90 k-points, cell with vacuum) to 5.2 min (64 atoms, 36 k-points, cell with vacuum) on 16 vCPUs (Intel Xeon), summing to 9.0 min.", "Together these used 6.1 vCPU-hours.", "These runs were for 4 cuts of its faces together."]}}